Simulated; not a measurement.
{"formula": "MnPF", "space_group": "P-1", "property": "lattice thermal conductivity", "of": {"temperature_K": 600}, "method": {"name": "the phonons' Boltzmann equation with three-phonon, four-phonon and isotope scattering but none by spins, and wave-like tunnelling between branches, on forces from r²SCAN", "program": "The DFT code, phono3py 4.13 and FourPhonon 1.3, with our own scripts for the force constants", "known_error": "In our tests near 300 K, some in PBEsol, crystals that were too anharmonic for this method or had imaginary modes came out at 0.3 to 4 times the measured value."}, "notes": ["The crystal is taken as perfectly ordered, and any mixing of its elements on one kind of site, as in a solid solution, would usually lower the conductivity, and greatly if their masses differ widely.", "The forces are those of the antiferromagnetic state that was calculated, at 0 K. Heat that the spins carry is left out, and so is their scattering of phonons. That scattering would lower the lattice's part, above all where the spins are disordered. In our test at 300 K, MnF₂, MnO and MnTe, and NiO and Fe₂O₃ with a U, came out at 0.7 to 1.4 times their measured conductivities, but Cr₂O₃ at 3.4 times.", "Wavevectors q are in the reciprocal axes of the conventional cell.", "The remaining notes are on the crystal's structure and ground state.", "r²SCAN can choose the wrong magnetic order, or give one to a crystal that really has none."], "caution": "Some of these results are doubtful; see the notes after them.", "values": {"conductivity_W_per_m_K": null}, "structure": {"cell": {"a": 3.79, "b": 4.452, "c": 6.075, "alpha": 101.01, "beta": 99.12, "gamma": 103.18}, "sites": [["Mn", "2i", 0.1751, 0.4382, 0.257], ["P", "2i", 0.2696, 0.9274, 0.0821], ["F", "2i", 0.2434, 0.3949, 0.6047]], "relaxed_in": "r²SCAN", "starting_structure": "a calculated one from the Alexandria database"}, "ground_state": {"method": "r²SCAN", "program": "dft", "energy_above_hull_meV_per_atom": 202, "magnetic_order": "antiferromagnetic"}, "notes_on_the_results": {"notes": ["The conductivity isn't settled, since in displacements as large as thermal motion's at 600 K the cubic forces are 33.3% of the harmonic ones, and we trust force constants of the lattice at rest only up to 30%. The fitted force constants give no imaginary phonon.", "Its phonons' widths are on average 8.8% of their frequencies, where we trust this perturbation theory only up to 8%. The solution itself came to 2.31 W/(m K), as a mean over directions. That and the figures below may be far off, and count as no values. In our tests, crystals that were too anharmonic mostly came out at 0.4 to 0.9 times their measured conductivities, but CuI at 4 times. The force constants were fitted to the forces in 244 randomly displaced supercells, without the long-range forces of Born charges, for which the crystal's gap in r²SCAN is too narrow.", "By direction, the solution came to 2.89 W/(m K) along a, 1.88 along b and 2.25 along c, and its principal values are 1.72, 2.22 and 2.99. The lowest lies 22° from b.", "The heat capacity is 2.52 MJ/(m³ K). In displacements as large as classical thermal motion's, the cubic forces are 33% of the harmonic ones. The strongest bonds set that figure, which says little of a loosely held atom. Over all the modes, most of which carry little heat, the phonons' widths are on average 8.8% of their frequencies. Four-phonon collisions make 14% of the scattering of those that carry the heat.", "Half of the heat is carried by phonons below 52 cm⁻¹, and nine tenths below 128, in a spectrum that reaches 438 and whose widest gap runs from 388 to 421. Half is carried by free paths of over 13 nm, in modes that hold 0.91% of the heat capacity. Half is carried by phonons that are faster than 2.7 km/s, and half by those that live longer than 4.2 ps. These medians follow whichever modes still carry the heat, so more scattering can raise them.", "By frequency, in steps of 20 cm⁻¹ from zero, the shares of the heat are 9, 27, 22, 16, 9, 4, 2, 2, 1 and 1%, with 4% above 200. By branch, counted from the lowest at each wavevector, the first 6 carry 30, 33, 25, 3, 3 and 1%, and the other 12 together 6%.", "These are the 8 modes with the largest shares of the heat on this mesh of 1,755 wavevectors, each with its number of equivalent wavevectors, its frequency, speed and lifetime, and their joint share: branch 3 at q = (0, 0, 1/9), ×2, 29 cm⁻¹, 4.8 km/s, 22 ps, 2.4%; branch 2 at q = (0, 1/13, 0), ×2, 16 cm⁻¹, 2.9 km/s, 61 ps, 2.2%; branch 3 at q = (1/15, 0, 0), ×2, 31 cm⁻¹, 5.1 km/s, 13 ps, 1.5%; branch 1 at q = (0, 0, 1/9), ×2, 14 cm⁻¹, 2.4 km/s, 54 ps, 1.5%; branch 1 at q = (0, 1/13, 0), ×2, 15 cm⁻¹, 2.5 km/s, 53 ps, 1.5%; branch 1 at q = (0, 1/13, −1/9), ×2, 15 cm⁻¹, 2.8 km/s, 43 ps, 1.4%; branch 3 at q = (0, 1/13, 0), ×2, 29 cm⁻¹, 4.7 km/s, 15 ps, 1.4%; branch 2 at q = (0, 0, 1/9), ×2, 21 cm⁻¹, 3.5 km/s, 24 ps, 1.4%. The modes nearest Γ also stand for the longer waves that the mesh misses, so their shares, and those of the lowest frequencies, depend on the mesh.", "It would be 15% higher without four-phonon scattering, the same with one isotope of each element, and 1% lower by relaxation times, which treat every collision as resisting the flow. Tunnelling between modes gives 14% of it, or 0.32 W/(m K), which is left out of the shares of the heat above. Our own correction for the longest sound waves, which phono3py's mesh samples poorly, gives 11% of the conductivity. In grains of 100 nm, whose walls scatter every phonon, it is 1.88 W/(m K), or 81% as much. That includes 0.32 W/(m K) of tunnelling, which was calculated again with the walls' scattering added to the modes' widths. Of the heat in those grains, tunnelling aside, half is carried below 60 cm⁻¹ and nine tenths below 148, and the lowest three branches carry 84%. With tunnelling, the conductivity within such a grain is 2.42 W/(m K) along a, 1.49 along b and 1.78 along c. Tunnelling isn't calculated again for the mean values without four-phonon scattering and with one isotope of each element, but is held at 0.32 W/(m K).", "By the fitted force constants, the lowest optical mode at Γ is 117 cm⁻¹, moving the atoms mostly along b, with 82% of its kinetic energy on Mn and 11% on P; and the lowest mode of the waves that double the cell, at q = (0, 1/2, 1/2), is 44 cm⁻¹, with 45% of its kinetic energy on Mn, 35% on P and 21% on F. A mode can be low because its atoms are heavy, so these shares needn't show which atom is held most loosely.", "At 600 K its phonons are strongly damped. Heat then also shifts their frequencies, which is left out, and can change the value by a third or more.", "A separate calculation of its harmonic spectrum, by frozen waves, found no imaginary mode at its own wavevectors.", "The remaining notes are on the crystal's structure and ground state.", "Without a U, the gap in r²SCAN of a compound with moments on an open d shell can be several times too narrow."]}, "run_times": {"this_property": ["Drawing of randomly displaced supercells: 1 s on 4 vCPUs (Intel Xeon).", "r²SCAN single point, 248 runs (spin-polarised): from 9 s (18 atoms, 60 k-points) to 90 s (18 atoms, 168 k-points) on 16 vCPUs, summing to 1.7 h.", "phono3py and FourPhonon, phonon Boltzmann transport with three-phonon scattering and randomly sampled four-phonon processes, after a fit of force constants to given forces (6 atoms, 1,755 three-phonon q-points): 6.3 min on 16 vCPUs (AMD EPYC).", "Together these used 29 vCPU-hours."]}}